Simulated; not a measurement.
{"formula": "Cs3PuNb2O8", "space_group": "P-3m1", "property": "magnetic ground state among collinear orders", "method": {"name": "r²SCAN", "program": "dft", "known_error": "On compounds of Ce, Yb and the actinides in our tests, it told rightly whether a magnet has a net moment or is an antiferromagnet in 29 of 41, and gave moments to 30 of 43 that have no magnetic order."}, "notes": ["The moments are spins alone, and a site's is that within a sphere whose radius is about 0.4 of its atom's shortest bond.", "The values with spin–orbit coupling rest on a further run, with no atom moved and the spins started along c. All the others leave it out. A small change in an actinide's spin doesn't show that the coupling matters little.", "A partly filled 5f shell has several states in r²SCAN, and a calculation can end in one that is up to 0.1 eV per atom above the lowest, with another gap and another ranking of the magnetic orders.", "The moments on plutonium are the spins alone, without the orbital moment, which opposes the spin and is usually as large or larger. The real moments on plutonium, and their order, may be quite different, or they may vanish. With five 5f electrons plutonium's real moment is about 1 μB at most, and with six it is zero, so a larger spin here doesn't mean a larger real moment.", "r²SCAN puts the filled 5f levels of plutonium too high and the empty ones too low, so the real gap may be much wider than r²SCAN's, as it was by 1.5 to 2 eV in our tests of three dioxides.", "With spin–orbit coupling a gap in r²SCAN is usually too narrow, so it needn't be nearer the real one than the gap without.", "The nearest spins form triangles, whose three spins can't all be opposed. So a non-collinear order, which this search leaves out, may be lower."], "caution": "Some of these results are doubtful; see the notes after them.", "structure": {"cell": {"a": 6.397, "c": 8.366}, "sites": [["Cs", "1a", 0, 0, 0], ["Cs", "2d", "1/3", "2/3", 0.2925], ["Pu", "1b", 0, 0, 0.5], ["Nb", "2d", "1/3", "2/3", 0.7388], ["O", "2d", "1/3", "2/3", 0.9529], ["O", "6i", 0.1734, 0.8266, 0.6648]], "relaxed_in": "r²SCAN", "starting_structure": "a calculated one from the Alexandria database"}, "values": {"magnetic_order": "antiferromagnetic", "kind_of_order_is_decided_in_this_method": false, "net_moment_μB_per_formula_unit": 0.0, "site_moments_μB": {"Pu": [4.4, -4.4]}, "with_spin_orbit": {"sizes_of_spin_moments_μB": {"Pu": 4.24}}, "without_it_on_the_same_k_points": {"sizes_of_spin_moments_μB": {"Pu": 4.4}}, "list_of_orders_from_another_structure_or_filling": [{"order": "the ground state's order (spins opposed in none of the Pu–Pu pairs at 6.38 Å, all at 6.40 Å and none at 8.37 Å)", "energy_meV_per_magnetic_atom": -0.3}, {"order": "spins opposed in none of the Pu–Pu pairs at 6.38 Å, all at 6.40 Å and all at 8.37 Å", "energy_meV_per_magnetic_atom": -0.2}, {"order": "spins opposed in none of the Pu–Pu pairs at 6.38 Å, none at 6.40 Å and all at 8.37 Å", "energy_meV_per_magnetic_atom": 0.0}, {"order": "parallel spins", "energy_meV_per_magnetic_atom": 0}, {"order": "spins opposed in all of the Pu–Pu pairs at 6.38 Å, half at 6.40 Å and none at 8.37 Å", "energy_meV_per_magnetic_atom": 0.4}]}, "ground_state": {"method": "r²SCAN", "program": "dft", "energy_above_hull_meV_per_atom": 6}, "notes_on_the_results": {"notes": ["By their coarse meshes of k-points, the list's energies can be several meV off.", "The runs in the list of orders had another structure, spin state or filling of the orbitals than the ground state, so their energies don't measure the coupling of its spins.", "The lowest orders that were compared lie within 1 meV per magnetic atom of each other, so in this method the crystal would order only below about 10 K, if at all, unless other pairs of spins couple more strongly.", "The magnetic order is undecided, since the lowest states are too close to rank with confidence. One of them has a net moment of 5.0 μB per formula unit, and the values are for another. Spins are opposed in 2/3 of the Pu–Pu pairs at 6.40 Å and in none at 8.37 Å. The spins form alternating (100) layers, 5.5 Å apart. With its spins parallel, the net moment is 5.00 μB per formula unit, which counts the spin outside the spheres too.", "This is the lowest state found from 12 collinear starts. The list's distances and energies, per Pu, are from rougher runs with fewer k-points, on one structure close to the final one. With the two compared states relaxed and with the full k-points, this state lies 0.4 meV per Pu below parallel spins. The gap depends on the order: in r²SCAN and on the same k-points, another state, with a net moment of 5.0 μB per formula unit, has a gap that is 0.14 eV narrower. The list leaves out further states, from +0.5 up.", "Parallel spins gain 310 meV per Pu on leaving the crystal's symmetry, under which the electrons share a degenerate level's orbitals equally. That comes from filling some of those orbitals rather than others, together with the distortion, and mostly from the filling if the atoms hardly move. The comparison of the orders allows for it.", "Spin–orbit coupling, which the search of orders leaves out, splits an f shell's levels by itself, so the real crystal may gain nothing by distorting.", "A distortion to a lower symmetry strains the crystal by up to 0.4% and shifts atoms by up to 0.04 Å, which is averaged out in the structure that is given. Before that averaging, Pu has 6 O (4 at 2.35 and 2 at 2.40 Å)."]}}